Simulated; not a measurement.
{"formula": "La6SiP2Se3", "space_group": "C2/m", "property": "optical response and colour of a metal", "method": {"name": "r²SCAN+rVV10", "program": "dft", "known_error": "In our tests on 21 metals, its reflectance near 633 nm missed the measured one by 4 percentage points in the median, but by 19 to 28 in copper, TiN and AuAl₂, and in an earlier test by 38 in VN."}, "notes": ["The spectrum is that of independent particles, without local fields or spin–orbit coupling. The free electrons' damping isn't calculated, but taken as 0.1 eV. The transitions between bands are smeared by 0.1 eV, and their lifetimes, which would smooth peaks and dips, are left out.", "A reflectance is a flat surface's at normal incidence, and the colour is that of its mirror reflection in daylight. They and ε are means over polarisations. The film is free-standing and has that mean ε, and the sunlight is AM1.5G. The sphere is far smaller than the wavelength, and a value for a range is a mean over photon energy. The dip is the lowest clear local minimum from 390 to 750 nm, and its place is only rough.", "r²SCAN+rVV10 misplaces the f levels of La, so the transitions from or to them are unreliable.", "The lowest plasmon is taken as the first energy at which ε₁ rises through zero with an ε₂ under 2, or under 5 if that zero is sharp. The strongest peak of energy loss can lie far higher. Over 8 eV ε₁ often grazes zero, so the plasmon can be many eV wide, and another zero could have counted. Its energy hasn't been tested against measurement."], "structure": {"cell": {"a": 18.854, "b": 4.302, "c": 8.662, "beta": 103.8}, "sites": [["La", "4i", 0.1639, 0, 0.0916], ["La", "4i", 0.17, 0, 0.5745], ["La", "4i", 0.4969, 0, 0.7557], ["Si", "2a", 0, 0, 0], ["P", "4i", 0.3321, 0, 0.6646], ["Se", "2c", 0, 0, 0.5], ["Se", "4i", 0.333, 0, 0.168]], "relaxed_in": "r²SCAN+rVV10", "starting_structure": "a calculated one from the Alexandria database"}, "values": {"unscreened_plasma_energy_of_free_electrons_eV": 3.58, "least_unscreened_plasma_energy_over_polarisations_eV": 3.41, "polarisation_of_plasmon_and_onset": "none, as they are those of the mean ε", "lowest_plasmon_eV": 12.27, "interband_onset_eV": null, "reflectance_percent": {"450 nm": 30, "550 nm": 24, "633 nm": 21, "650 nm": 22}, "permittivity_at_633_nm": {"ε1": 4.7, "ε2": 4.0}, "dip_in_reflectance": {"wavelength_nm": 620, "reflectance_percent": 21}, "interband_ε2": {"0.5 eV": 1.7, "0.75 eV": 1.3, "1 eV": 2.1, "1.25 eV": 4.4, "1.5 eV": 4.9, "2 eV": 3.6, "3 eV": 7.1, "5 eV": 7.7}, "colour_CIELAB": {"L*": 56, "a*": -3, "b*": -9, "C*": 9}, "sunlight_absorbed_by_an_opaque_piece_percent": 67, "daylight_through_a_10_nm_film_percent": 62, "width_of_hyperbolic_range_eV": 0.0, "absorption_of_a_small_sphere_in_water_um2_per_um3": {"400 to 700 nm": 11, "700 to 1350 nm": 14}, "mean_interband_ε2_from_800_to_2500_nm": 2.8}, "ground_state": {"method": "r²SCAN+rVV10", "program": "dft", "energy_above_hull_meV_per_atom": 7, "magnetic_order": "none"}, "notes_on_the_results": {"notes": ["The free electrons' plasma energy is 3.58 eV (3.7 along b, 3.6 at 50° from a and 3.4 at 36° from c). The mean ε₁ first rises through zero at 1.07 eV, but with an ε₂ of 3.5 that is too damped to count as a plasmon. With such a loss a zero counts only if its width is under a fifth of its energy, and this one's width is 0.28 eV, which depends on the assumed damping. The lowest zero that is sharp, or has little loss, is the plasmon at 12.27 eV.", "Up to 8 eV, the mean ε₂ of the transitions between bands has local peaks of 5.0 at 1.4 eV, 7.1 at 3.0 eV, 8.4 at 4.4 eV and 8.0 at 7.0 eV. It is already over 1 at 0.3 eV, the lowest energy that is looked at, so no onset is given. A clear window, in which it stays under 1 just above the plasmon, is looked for only where the plasmon lies under 5 eV.", "At 633 nm, depending on the polarisation, the reflectance runs from 20 to 23%, a contrast of 2 points by the unrounded values.", "Between 0.5 and 5 eV, a small sphere of it in water absorbs with its most prominent peak at 0.96 eV, where its cross-section for each volume is 31 μm² per μm³ and ε is −3.8 + 2.4i for the polarisation that absorbs most. By 5 eV that cross-section has risen further, to 40. The sphere's plasmon needs ε₁ near −3.5 and a small ε₂.", "From 6.73 eV to 7.05 eV, ε₁ is negative for one polarisation and positive for another, and that is the widest of several such stretches. But to count as hyperbolic it has to be larger in size than ε₂ in both, and no such range is 0.05 eV wide. Within that stretch it comes nearest at 6.96 eV, where ε is −0.91 + 7.6i along b and 1.0 + 8.5i at 38° from c."]}, "run_times": {"this_property": ["r²SCAN+rVV10 single point with independent-particle optics (12 atoms, 200 k-points, 100-point k-mesh for the optics, 230 bands, k·p interpolation between the k-points): 3.1 min on 16 vCPUs (AMD EPYC)."]}}